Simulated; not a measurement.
{"formula": "MgNi3", "space_group": "R-3m", "property": "electric field gradients and quadrupole couplings", "method": {"name": "r²SCAN", "program": "our DFT code", "known_error": "In our tests on 74 crystals, none a known magnet or with a U, 83 quadrupole couplings lay typically 10% from the measured ones, but small ones can be far off, and in four salts with nearly degenerate d orbitals Fe's Mössbauer splittings were mostly 1.6 to 3 times too large."}, "notes": ["The gradients are for atoms at rest. Vzz is the tensor's principal value of largest size. A coupling is the size of eQVzz/h, for the isotope's tabulated quadrupole moment Q (Stone, IAEA, INDC(NDS)-0833, 2021). A site's number counts its element's sites in the structure's order.", "The gradients are those of the magnetic state, whose order, uneven filling of the orbitals or slight distortion can give a site a gradient or an asymmetry that the structure's symmetry forbids. Where it makes a site's atoms differ, the largest is given. An NQR line leaves out the hyperfine field of that order, which would split it.", "The remaining notes are on the crystal's structure and ground state.", "r²SCAN can give a metal moments that are too large, or that the real one lacks, and can choose the wrong order."], "caution": "Some of these results are doubtful; see the notes after them.", "values": {"sites": {"Mg1": {"Vzz_1e21_V_per_m2": 1.46, "asymmetry": 0.0, "Vzz_axis": "along c", "isotope": "25Mg", "quadrupole_coupling_size_MHz": 7.03, "highest_NQR_line_MHz": 2.11}, "Mg2": {"Vzz_1e21_V_per_m2": 0.36, "asymmetry": 0.0, "Vzz_axis": "along c", "isotope": "25Mg", "quadrupole_coupling_size_MHz": 1.73, "highest_NQR_line_MHz": 0.518}, "Ni1": {"Vzz_1e21_V_per_m2": -2.09, "asymmetry": 0.0, "isotope": "61Ni", "quadrupole_coupling_size_MHz": 8.18, "highest_NQR_line_MHz": 4.09}, "Ni2": {"Vzz_1e21_V_per_m2": 1.68, "asymmetry": 0.0, "isotope": "61Ni", "quadrupole_coupling_size_MHz": 6.57, "highest_NQR_line_MHz": 3.28}, "Ni3": {"Vzz_1e21_V_per_m2": -1.23, "asymmetry": 0.17, "isotope": "61Ni", "quadrupole_coupling_size_MHz": 4.82, "highest_NQR_line_MHz": 2.42}}}, "structure": {"cell": {"a": 4.724, "c": 23.411}, "sites": [["Mg", "3a", 0, 0, 0], ["Mg", "6c", 0, 0, 0.142], ["Ni", "3b", 0, 0, 0.5], ["Ni", "6c", 0, 0, 0.3337], ["Ni", "18h", 0.1656, 0.8344, 0.2499]], "relaxed_in": "r²SCAN", "starting_structure": "a calculated one from the Open Quantum Materials Database"}, "ground_state": {"method": "r²SCAN", "program": "our DFT code", "energy_above_hull_meV_per_atom": 43, "magnetic_order": "ferromagnetic"}, "notes_on_the_results": {"notes": ["The gradient at Ni1, Ni2 and Ni3 is less sure than the known error says. In our repeats of gradients over 0.3 × 10²¹ V/m² that passed our other checks, our DFT code's and VASP's sizes differed by over a quarter at 17 of 48 sites of Ni and 12 of 44 of Ir, against 4% of all others.", "At Ni1, Ni2 and Ni3, a coarser mesh of k-points may change the gradient by up to a quarter, or by 0.04 × 10²¹ V/m² where it is small.", "The remaining notes are on the crystal's structure and ground state.", "Learned potentials relaxed some other structures of this formula and put them higher, and DFT didn't calculate them, so one may still be lower."]}, "run_times": {"this_property": ["Our DFT code, r²SCAN single point with electric field gradients, 2 runs (12 atoms, spin-polarised): 17 s (784 k-points) and 57 s (1,372 k-points) on 16 vCPUs."]}}